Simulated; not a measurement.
{"formula": "Ba3ZrTi2O9", "space_group": "P-3m1", "property": "Seebeck coefficient against doping and temperature", "of": {"carriers": "electrons"}, "method": {"name": "Boltzmann equation at a constant relaxation time, on HSE06's bands with spin–orbit coupling, as our own script fitted them to its levels and r²SCAN's", "program": "The DFT code and BoltzTraP2 26.3.1", "known_error": "In our only tests with gaps over 1 eV in r²SCAN, on three oxides and TiCoSb, whose gaps reach 2.2 eV, it fell short of all 14 measured coefficients, typically by a third."}, "notes": ["BoltzTraP2 interpolated the bands from 220 k-points that symmetry leaves distinct, and misses further points near the edges by about 2 meV.", "Each mass is that of one parabolic band with as many electrons and the same conductivity or Seebeck coefficient.", "The values without an axis are for grains of all orientations side by side.", "While one sign of carrier conducts, the coefficient depends on how the relaxation time changes with energy, and not on its length. The second set of values has scattering in proportion to the density of states, which in doped crystals missed measurements by more, nearly always falling short, and sometimes had the wrong sign.", "Doping only moves the Fermi level in the static crystal's bands, which is crude at 10²¹ per cm³. Phonon drag and polarons are left out, and whether the crystal can be so doped or so heated isn't calculated.", "The remaining notes are on the crystal's structure and ground state.", "The gap in r²SCAN is typically 20 to 30% too narrow, by our tests."], "caution": "Some of these results are doubtful; see the notes after them.", "structure": {"cell": {"a": 5.742, "c": 7.042}, "sites": [["Ba", "1a", 0, 0, 0], ["Ba", "2d", "1/3", "2/3", 0.3275], ["Zr", "1b", 0, 0, 0.5], ["Ti", "2d", "1/3", "2/3", 0.8375], ["O", "3e", 0.5, 0, 0], ["O", "6i", 0.1719, 0.8281, 0.674]], "relaxed_in": "r²SCAN", "starting_structure": "a calculated one from the Alexandria database"}, "values": {"net_doping_per_cm3": [1e+18, 1e+19, 1e+20, 1e+21], "seebeck_coefficient_microvolt_per_K": {"300 K": [-599, -402, -215, -79], "600 K": [-701, -503, -308, -134], "900 K": [-752, -554, -357, -169]}, "seebeck_coefficient_with_scattering_by_density_of_states_microvolt_per_K": {"300 K": [-519, -324, -152, -44], "600 K": [-632, -435, -244, -96], "900 K": [-696, -498, -304, -133]}, "seebeck_coefficient_by_axis_microvolt_per_K": {"a": {"300 K": [-599, -402, -216, -79], "600 K": [-702, -504, -309, -134], "900 K": [-753, -555, -358, -170]}, "c": {"300 K": [-598, -401, -215, -78], "600 K": [-701, -503, -308, -133], "900 K": [-751, -553, -356, -167]}}, "conductivity_over_relaxation_time_1e18_per_ohm_m_s": {"300 K": [0.038, 0.38, 3.8, 36], "600 K": [0.037, 0.37, 3.7, 35], "900 K": [0.035, 0.35, 3.5, 34]}, "conductivity_over_relaxation_time_by_axis_1e18_per_ohm_m_s": {"a": {"300 K": [0.038, 0.38, 3.8, 37], "600 K": [0.037, 0.37, 3.7, 36], "900 K": [0.036, 0.36, 3.6, 34]}, "c": {"300 K": [0.037, 0.37, 3.7, 36], "600 K": [0.036, 0.36, 3.6, 35], "900 K": [0.034, 0.34, 3.4, 33]}}, "fermi_level_above_the_conduction_band_bottom_eV": {"300 K": [-0.11, -0.04, 0.02, 0.15], "600 K": [-0.28, -0.16, -0.03, 0.13], "900 K": [-0.47, -0.29, -0.11, 0.11]}, "conductivity_mass_in_electron_masses": {"300 K": [0.74, 0.74, 0.74, 0.77], "600 K": [0.76, 0.76, 0.77, 0.8], "900 K": [0.8, 0.8, 0.8, 0.83]}, "seebeck_mass_in_electron_masses": {"300 K": [2.3, 2.3, 2.4, 2.7], "600 K": [2.5, 2.5, 2.5, 2.6], "900 K": [2.5, 2.5, 2.5, 2.4]}, "highest_power_factor_over_relaxation_time_1e10_W_per_m_K2_s": {"300 K": 23, "600 K": 64, "900 K": 97}, "doping_at_that_power_factor_per_cm3": {"300 K": 6e+20, "600 K": 9e+20, "900 K": 1e+21}, "seebeck_coefficient_at_that_power_factor_microvolt_per_K": {"300 K": -99, "600 K": -139, "900 K": -169}, "with_a_coefficient_of_at_least_100_microvolt_per_K": {"highest_power_factor_over_relaxation_time_1e10_W_per_m_K2_s": {"300 K": 23}, "doping_at_that_power_factor_per_cm3": {"300 K": 6e+20}, "seebeck_coefficient_at_that_power_factor_microvolt_per_K": {"300 K": -101}}, "gap_of_these_bands_eV": 3.59}, "ground_state": {"method": "r²SCAN", "program": "dft", "energy_above_hull_meV_per_atom": 6, "magnetic_order": "none"}, "notes_on_the_results": {"notes": ["The bands are r²SCAN's, corrected by a fit to HSE06's own levels at 37 k-points. Near the edges the fit misses a point that is left out of it by about 2 meV, on average.", "The bands have a gap of 3.59 eV, against a gap of 2.53 eV in r²SCAN with spin–orbit coupling.", "Within 0.3 eV of their bottom, the conduction bands have minima at Γ (one valley, shared by 2 bands) and at Γ (one valley, 0.04 eV higher).", "The highest power factor is sought among the dopings of 10¹⁷ to 10²¹ per cm³ that give the coefficient the carriers' own sign, and leave the Fermi level within 0.5 eV of the gap. At 900 K it is still rising at one of those limits. At 300 K its coefficient is under 100 μV/K in size, so the carriers' own conduction of heat would leave a poor thermoelectric."]}, "run_times": {"this_property": ["r²SCAN+SOC single point with band energies, 7 runs (15 atoms, 4×4×4 k-mesh): from 6 s (bands at 1 k-point) to 27 s (bands at 93 k-points) on 16 vCPUs (AMD EPYC), summing to 1.8 min.", "Gaussian-process model of a hybrid's correction to the bands, 3 runs: 1 to 2 s each on 4 vCPUs (AMD EPYC), summing to 5 s.", "HSE06+SOC single point with band energies, 2 runs (15 atoms, 18 k-points, light settings): 1.8 min (bands at 13 k-points) and 2.4 min (bands at 18 k-points) on 16 vCPUs (AMD EPYC).", "BoltzTraP2, band interpolation and Boltzmann transport (15 atoms, 15 bands, 220 irreducible k-points): 7 s on 4 vCPUs (AMD EPYC).", "BoltzTraP2, band interpolation and search for valleys (15 atoms, 15 bands, 220 irreducible k-points): 4 s on 4 vCPUs (AMD EPYC).", "Together these used 97 vCPU-minutes."]}}